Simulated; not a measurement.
{"formula": "Cd2P3Cl", "space_group": "C2/c", "property": "orbital make-up of the electronic states", "method": {"name": "r²SCAN, with Löwdin's projections of the states", "program": "our DFT code", "known_error": "In our tests on 61 crystals, our DFT code and VASP agreed within 0.05 eV on a centre and 1 point on a share nine times in ten, but another choice of orbitals often changes a share by 10 to 60% of itself, and typically moves a centre by 0.1 eV, or by 0.3 for an early metal's d and 0.7 for a metal's p."}, "notes": ["Our DFT code projects the states on free atoms' orbitals, made orthogonal by Löwdin's method, and our own script averages over energy, so counts and shares are approximate.", "A shell's centre is the mean energy of the middle 80% of its filled states, over all its element's atoms, and its marks are the means around their 10% and 90% points. Its count includes its share of the bonds, so a formally empty shell has one too.", "In our tests against measurement (in arXiv:1505.05245 and arXiv:2007.11150), r²SCAN put the d states of Zn and Cd 1.6 to 3.2 eV too high.", "Energies are from the valence-band top, and states are counted down to −17 eV. A shell may have gaps between its marks, so its centre is a mean and needn't be a level. Weight in a distant band can pull a mark far out, and the centre too.", "The shares of the highest filled and the lowest empty state are means over any states that are degenerate with them. Those within 0.3 eV can differ, since a flatter band nearby can outweigh that state.", "The remaining notes are on the crystal's structure and ground state.", "The gap in r²SCAN is typically 20 to 30% too narrow, by our tests."], "caution": "Some of these results are doubtful; see the notes after them.", "values": {"filled_shells": {"Cd 4d": {"electrons_per_atom": 10.0, "centre_eV": -8.47, "lower_mark_eV": -8.9, "upper_mark_eV": -8.0}, "P 3p": {"electrons_per_atom": 3.8, "centre_eV": null, "lower_mark_eV": null, "upper_mark_eV": -0.8}, "Cl 3p": {"electrons_per_atom": 5.7, "centre_eV": -3.11, "lower_mark_eV": -4.7, "upper_mark_eV": -1.9}}, "shares_within_0.3_eV_of_the_valence_band_top_percent": {"P 3p": 84, "Cd 4d": 3, "Cl 3p": 2, "the rest": 11}, "shares_within_0.3_eV_of_the_conduction_band_bottom_percent": {"P 3p": 37, "Cl 3p": 3, "the rest": 60}, "shares_of_the_highest_filled_state_percent": {"P 3p": 88, "Cd 4d": 3, "Cl 3p": 1, "the rest": 8}, "shares_of_the_lowest_empty_state_percent": {"P 3p": 34, "Cl 3p": 2, "the rest": 63}}, "structure": {"cell": {"a": 8.027, "b": 9.055, "c": 7.6, "beta": 100.57}, "sites": [["Cd", "8f", 0.2433, 0.1513, 0.2867], ["P", "4e", 0, 0.8038, 0.25], ["P", "8f", 0.1159, 0.0463, 0.9653], ["Cl", "4e", 0, 0.3634, 0.25]], "relaxed_in": "r²SCAN", "starting_structure": "a measured one from the Crystallography Open Database"}, "ground_state": {"method": "r²SCAN", "program": "our DFT code", "energy_above_hull_meV_per_atom": 2, "magnetic_order": "none"}, "notes_on_the_results": {"notes": ["Part of P 3p lies far down, among the s bands, which pull its lower mark down to −8.8 eV, and can pull its centre too, which comes out at −3.52 eV, so neither is given as a value.", "The rest of the states lies in shells that aren't named, such as most elements' outer s, or in no orbital, as between the atoms. At the conduction-band bottom it is so large that the named shells are a poor description. Most metals' empty p shells aren't projected on, so their neighbours' counts and shares take in part of that weight.", "The remaining notes are on the crystal's structure and ground state.", "The crystal's relaxation began in space group Cc with 12 atoms in the primitive cell, and ended within 0.03 Å of the higher symmetry of space group C2/c."]}, "run_times": {"this_property": ["Our DFT code, r²SCAN single point with density of states (12 atoms, 100 k-points, 800-point k-mesh for the density of states): 46 s on 16 vCPUs (AMD EPYC)."]}}